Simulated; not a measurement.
{"formula": "MgAu6In", "space_group": "I4/mmm", "property": "Mössbauer parameters", "of": {"nucleus": "197Au"}, "method": {"name": "r²SCAN", "program": "dft", "known_error": "Those of linear gold(I) were 11 to 38% too small, and those of square-planar gold(III) up to 1.9 mm/s off, most of all where the measured one is near zero."}, "notes": ["Spin–orbit coupling is left out, which can move the gradients at and beside Au and In. In our tests it moved some heavy elements' by next to nothing, and Bi's in Bi₂Se₃ by over half."], "caution": "Some of these results are doubtful; see the notes after them.", "values": {"sites": {"Au1": {"isomer_shift_mm_per_s": null, "quadrupole_splitting_mm_per_s": 0.35, "Vzz_1e21_V_per_m2": 3.27, "asymmetry": 0, "Vzz_axis": "along c (along its bonds to In and Mg)"}, "Au2": {"isomer_shift_mm_per_s": null, "quadrupole_splitting_mm_per_s": -1.64, "Vzz_1e21_V_per_m2": -15.4, "asymmetry": 0.14, "Vzz_axis": "along c (towards a neighbouring Au)"}}}, "structure": {"cell": {"a": 5.033, "c": 11.474}, "sites": [["Mg", "2a", 0, 0, 0], ["Au", "4e", 0, 0, 0.2451], ["Au", "8g", 0, 0.5, 0.1244], ["In", "2b", 0, 0, 0.5]], "relaxed_in": "r²SCAN", "starting_structure": "a calculated one from the Alexandria database"}, "ground_state": {"method": "r²SCAN", "program": "dft", "energy_above_hull_meV_per_atom": 38, "magnetic_order": "none"}, "notes_on_the_results": {"notes": ["The parameters are for atoms at rest. Velocities are for the γ ray of 77.3 keV. The splitting has the sign of eQVzz, for the ground level's tabulated quadrupole moment Q of +547 mb (Stone, IAEA, INDC(NDS)-0833, 2021). A site's number counts its element's sites in the structure's order.", "At Au1 the isomer shift comes out as +0.43 mm/s.", "At Au1, a coarser mesh of k-points changes the quadrupole splitting by 0.05 mm/s.", "At Au2 the isomer shift comes out as +1.62 mm/s.", "By Löwdin's projections in the DFT code, Au1's d orbitals hold 9.78 electrons, and dxy + dx²−y² − (dxz + dyz)/2 − dz² is +0.02, with z along the axis of Vzz; Au2's d orbitals hold 9.75 electrons, and dxy + dx²−y² − (dxz + dyz)/2 − dz² is +0.01, with z along the axis of Vzz. These counts move charge from anions to cations, so they compare only between sites with like neighbours, and to about 0.03 electron. A positive imbalance makes Vzz more positive, but uneven p orbitals, which aren't counted, often outweigh it.", "The isomer shift is against a source in Pt, from the density at the nucleus by a straight line that is fitted to the measured shifts of 12 sites. It misses those by nearly a fifth of their range, so the shift isn't given as a value.", "The remaining notes are on the crystal's structure and ground state.", "The crystal's relaxation began in space group Fmmm with 8 atoms in the primitive cell, and ended within 0.03 Å of the higher symmetry of space group I4/mmm.", "Another structure of this formula, one from Alexandria in space group Amm2, lies 19 meV per atom below the crystal."]}, "run_times": {"this_property": ["r²SCAN single point with electric field gradients (8 atoms, 3,087 k-points): 1.7 min on 4 vCPUs (Intel Xeon).", "r²SCAN single point with electric field gradients on a coarser k-mesh as a check (8 atoms, 1,600 k-points): 60 s on 4 vCPUs (Intel Xeon).", "r²SCAN single point (8 atoms, 600 k-points): 18 s on 4 vCPUs (AMD EPYC).", "Together these used 12 vCPU-minutes."]}}